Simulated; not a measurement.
{"formula": "ZrSi", "space_group": "Pnma", "property": "a calculation that gave no result", "of": "relaxed structure and ground state", "method": {"name": "OFR2", "program": "VASP 6.6.1", "in_general": "The crystal is relaxed with density functional theory in VASP, a plane-wave PAW code, using OFR2, a meta-GGA functional that takes the density's Laplacian in place of the orbitals' kinetic energy, with spin. DFT starts from a learned potential's guess (PET-MAD or PET-OMat) where that lies near the starting structure, and from the starting structure too where the guess goes far. A few collinear magnetic orders are tried wherever a moment survives, and the relaxation keeps the starting symmetry unless such an order lowers it. All this is at 0 K, for perfectly ordered crystals, without zero-point energy, spin–orbit coupling, a Hubbard U or long-range dispersion forces. VASP gives the energies, forces and stresses, and our own optimiser moves the atoms and the cell, with the stress corrected for the finite cutoff. In our tests 14 of 17 magnets with up to four atoms gave a result, for 4 to 38 core-hours each, and most larger ones hadn't after three hours on 16 CPUs. Its stress missed its energy's slope by enough to move the volumes of elemental H, Mn and Fe by 4 to 5%, and its forces on Zr were noisy by up to 0.08 eV/Å. Two elements that it doesn't take here converged in it to energies that seem too low by over 0.1 eV per atom, and a compound could do the same."}, "notes": ["Its times may leave out other runs that it had begun."], "structure": {"relaxed_in": null, "starting_structure": "a calculated one from the Materials Project", "before_relaxation": {"space_group": "Pnma", "cell": {"a": 7.007, "b": 3.793, "c": 5.317}, "sites": [["Zr", "4c", 0.1752, 0.25, 0.1246], ["Si", "4c", 0.0427, 0.25, 0.6369]]}}, "notes_on_the_results": {"notes": ["The electrons did not reach self-consistency."]}, "run_times": {"this_calculation": ["VASP, OFR2 single point, with its SCF unconverged, 2 runs (8 atoms, 36 k-points, spin-polarised, light settings): 39 to 50 min each on 4 vCPUs (AMD EPYC).", "VASP, check of an input that wasn't run, unfinished: 1 s on 4 vCPUs (AMD EPYC).", "Together these used 6.0 vCPU-hours."]}}